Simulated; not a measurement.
{"formula": "C5H15NO6P2", "space_group": "P-1", "property": "Bader charges", "method": {"name": "r²SCAN+rVV10, with Bader's analysis of the density", "program": "our DFT code", "known_error": "In our tests on over 100 crystals, our DFT code's and VASP's mean charges of an element differed by 0.01 e in the median, and by about 0.3 e at most, in perchlorates, where our DFT code's match a calculation with all the electrons."}, "notes": ["Sites are numbered by element in the order of the structure's list, and are given only where an element's atoms differ by 0.05 e or more.", "A Bader charge is not an oxidation state: in a salt it's usually smaller, and in an alloy it also counts how the atoms share the space.", "Our own script averages the atoms' charges, and gives any maximum of the density on a bond between two like atoms of a non-metal or metalloid to those atoms.", "The remaining notes are on the crystal's structure and ground state.", "In a crystal of molecules, the gap in r²SCAN+rVV10 was typically 35 to 45% narrower than by G₀W₀ in our tests."], "values": {"mean_charges_e": {"C": -0.12, "H": 0.22, "P": 3.68, "O": -1.5, "N": -1.05}, "charges_of_unlike_sites_e": {"C1": -0.04, "C2": -0.04, "C3": -0.41, "C4": 0.27, "C5": -0.37, "H1": 0.04, "H2": 0.05, "H3": 0.05, "H4": 0.67, "H5": 0.1, "H6": 0.02, "H7": 0.07, "H8": 0.67, "H9": 0.14, "H10": 0.11, "H11": 0.08, "H12": 0.07, "H13": 0.67, "H14": 0.03, "H15": 0.53, "O1": -1.53, "O2": -1.48, "O3": -1.53, "O4": -1.47, "O5": -1.53, "O6": -1.48}, "mean_basin_volumes_Å3": {"C": 9.2, "H": 4.8, "P": 3.4, "O": 18.0, "N": 8.5}}, "structure": {"cell": {"a": 7.379, "b": 7.557, "c": 10.25, "alpha": 83.06, "beta": 76.82, "gamma": 61}, "sites": [["C", "2i", 0.0869, 0.4959, 0.2866], ["C", "2i", 0.277, 0.2956, 0.0717], ["C", "2i", 0.2794, 0.0592, 0.3393], ["C", "2i", 0.2963, 0.3517, 0.203], ["C", "2i", 0.368, 0.9728, 0.7797], ["H", "2i", -0.0311, 0.4444, 0.3001], ["H", "2i", 0.029, 0.6414, 0.234], ["H", "2i", 0.1062, 0.5206, 0.3842], ["H", "2i", 0.1578, 0.8301, 0.0456], ["H", "2i", 0.1626, 0.1447, 0.4253], ["H", "2i", 0.1853, 0.2142, 0.0866], ["H", "2i", 0.1965, 0.4354, 0.0167], ["H", "2i", 0.2355, 0.741, 0.5759], ["H", "2i", 0.1961, 0.0608, 0.2634], ["H", "2i", 0.2983, 0.0904, 0.7063], ["H", "2i", 0.3686, 0.0455, 0.865], ["H", "2i", 0.399, 0.4219, 0.1818], ["H", "2i", 0.4033, 0.4697, 0.7356], ["H", "2i", 0.4314, 0.208, 0.0086], ["H", "2i", 0.4232, 0.2148, 0.3742], ["P", "2i", 0.1965, 0.855, 0.8285], ["P", "2i", 0.4159, 0.7975, 0.3938], ["O", "2i", 0.0247, 0.9739, 0.1592], ["O", "2i", 0.2427, 0.7385, 0.9642], ["O", "2i", 0.2623, 0.6984, 0.7235], ["O", "2i", 0.2318, 0.7592, 0.4766], ["O", "2i", 0.418, 0.2448, 0.5296], ["O", "2i", 0.5017, 0.3185, 0.7404], ["N", "2i", 0.4105, 0.1641, 0.2869]], "relaxed_in": "r²SCAN+rVV10", "starting_structure": "a measured one from the Crystallography Open Database"}, "ground_state": {"method": "r²SCAN+rVV10", "program": "our DFT code", "energy_above_hull_meV_per_atom": 87, "magnetic_order": "none"}, "notes_on_the_results": {"notes": ["The remaining notes are on the crystal's structure and ground state.", "Its volume ends 6% smaller than in the measured structure from which it began. The calculation leaves out thermal and zero-point expansion."]}, "run_times": {"this_property": ["Our DFT code, r²SCAN+rVV10 single point with Bader charges (58 atoms, 90 k-points): 26 s on 16 vCPUs (AMD EPYC)."]}}